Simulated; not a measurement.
{"formula": "Na2UO2(BO3)", "space_group": "Cmcm", "property": "magnetic ordering temperature, exchange couplings and magnons", "method": {"name": "r²SCAN+U (U = 1 eV on uranium) fit to collinear orders' energies, with a classical Monte Carlo", "program": "The DFT code and UppASD 6.0.2", "known_error": "Our tests had too few crystals with such spins to give its error."}, "notes": ["These values belong to the calculated collinear order, which may well not be the real one, and another order would have others.", "The couplings are from the energies of collinear orders, with the relaxed crystal held. 15 runs were made, in cells of up to 36 atoms. The k-meshes have 24 to 48 points.", "The Curie–Weiss temperature is much rougher than an ordering temperature, and can have the wrong sign where couplings compete.", "With the same couplings, quantum spins S would have mean-field and Curie–Weiss temperatures (S + 1)/S times as large as these classical ones.", "With a U the couplings and magnons may still be too strong. Classical spins order too low, which can hide that in the temperature.", "The remaining notes are on the crystal's structure and ground state.", "The ground state's moments on uranium are the spins alone, without the orbital moments that spin–orbit coupling brings. The real moments on uranium, and their order, may be quite different, or they may vanish.", "In our tests on UO₂, CeO₂ and CeF₃, the gap in r²SCAN+U was about 1 to 3 eV too narrow (against the measured gaps in Chen and Kaltsoyannis, J. Phys. Chem. C 126, 11426, 2022; Lukens et al., Chemical Science, 2023; and Itoh et al., Journal of Luminescence, 2009).", "With spin–orbit coupling a gap in r²SCAN+U is usually too narrow, so it needn't be nearer the real one than the gap without.", "r²SCAN+U can choose the wrong magnetic order, or give one to a crystal that really has none."], "caution": "Some of these results are doubtful; see the notes after them.", "structure": {"cell": {"a": 9.941, "b": 6.626, "c": 6.972}, "sites": [["Na", "8e", 0.1873, 0, 0], ["U", "4c", 0, 0.356, 0.25], ["B", "4c", 0, 0.802, 0.25], ["O", "4c", 0, 0.0074, 0.25], ["O", "8f", 0, 0.3075, 0.5826], ["O", "8g", 0.1924, 0.3424, 0.25]], "relaxed_in": "r²SCAN+U (U = 1 eV on uranium)", "starting_structure": "a calculated one from the Open Quantum Materials Database"}, "values": {"neel_temperature_K": null}, "ground_state": {"method": "r²SCAN+U", "program": "dft", "energy_above_hull_meV_per_atom": 0, "magnetic_order": "antiferromagnetic"}, "notes_on_the_results": {"notes": ["Because of the f moments of U, none of the figures below is given as a value.", "They are fitted to E = −Σ J e·e over pairs of unit vectors, so a positive J favours parallel spins. There are 6 couplings, out to 7.0 Å, which take in those of longer bonds. The fit misses the energies by 0.00 meV per spin, where those energies span 1.7 meV per spin. The spins are U 1.0 μB, by the orders' net moments. Spin–orbit coupling is left out, and the functional describes the f moments of U badly, so what follows may be far from the truth.", "The chief couplings in meV, each with the first atom's number of such neighbours and how their spins lie: U–U −0.82 (2 at 3.97 Å, opposed), −0.01 (2 at 5.87 Å, opposed), −0.01 (4 at 5.97 Å, parallel), 0.00 (4 at 6.23 Å, opposed), −0.01 (2 at 6.63 Å, parallel), −0.02 (2 at 6.97 Å, parallel).", "All of one atom's couplings add up to: U +1.60 meV. In such a sum each counts as positive where it favours this order. In the model, parallel spins lie 1.7 meV per spin above this order, with the structure held.", "Cooled in UppASD, the model ends in another collinear order, 0.01 meV per spin below this order. That gain is 1.2% of the cooled state's energy. In that state the U–U pairs at 5.97 Å that are parallel in this order have a mean cosine of −1.00, and the U–U pairs at 6.23 Å that are opposed in this order have a mean cosine of +1.00.", "In a classical Monte Carlo (UppASD) the cooled state orders at 1.0 K, against 6.3 K in mean field. That state isn't the collinear order that was calculated. In one direction its order has next to no stiffness, since its layers or chains are hardly coupled or since couplings cancel, and a lone layer or chain of such spins never quite orders. So the Monte Carlo's figure is only an estimate: the temperature at which the order spreads across the finite sample that was simulated, or across one of its layers. Whether and where the real crystal orders would depend on its anisotropy and on quantum fluctuations, which are left out. The Curie–Weiss temperature is −6.8 K."]}, "run_times": {"this_property": ["r²SCAN+U single point, 2 runs (18 atoms, 48 k-points, spin-polarised): 29 to 44 s each on 4 vCPUs (AMD EPYC).", "r²SCAN+U single point, 13 runs (36 atoms, 24 k-points, spin-polarised): 21 to 38 s each on 16 vCPUs (AMD EPYC), summing to 6.1 min.", "UppASD, classical Heisenberg Monte Carlo temperature scan with the model's ground state (2 spins and 16 couplings per cell, supercells of some thousands of spins): 23 s on 16 vCPUs (AMD EPYC).", "Together these used 1.8 vCPU-hours."]}}